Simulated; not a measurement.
{"formula": "MgCu2P2", "space_group": "P-3m1", "property": "plasma frequency and Fermi velocity", "method": {"name": "r²SCAN", "program": "The DFT code and BoltzTraP2 26.3.1", "known_error": "In our tests on 28 metals, its plasma frequencies missed the measured ones by 13% in the median and were mostly too high, most of all in the magnets Fe and FeSn, at 1.7 and 2.6 times the measured."}, "notes": ["BoltzTraP2 interpolated the bands from 296 irreducible k-points. The sums over the Fermi surface are at 300 K, without spin–orbit coupling. The plasma frequency is Drude's, unscreened. All electrons are taken to have one mean free path λ, which isn't calculated. Correlations that make electrons heavier are left out."], "values": {"plasma_frequency_eV": 5.52, "rms_fermi_velocity_1e5_m_per_s": 6.34, "resistivity_times_mean_free_path_1e-16_ohm_m2": 10.4, "lowest_plasma_frequency_eV": 3.85, "highest_plasma_frequency_eV": 6.19, "resistivity_times_mean_free_path_along_best_axis_1e-16_ohm_m2": 8.4, "resistivity_times_mean_free_path_along_worst_axis_1e-16_ohm_m2": 20.4}, "structure": {"cell": {"a": 3.727, "c": 6.5}, "sites": [["Mg", "1a", 0, 0, 0], ["Cu", "2d", "1/3", "2/3", 0.3852], ["P", "2d", "1/3", "2/3", 0.7448]], "relaxed_in": "r²SCAN", "starting_structure": "a calculated one from the Alexandria database"}, "ground_state": {"method": "r²SCAN", "program": "dft", "energy_above_hull_meV_per_atom": 95, "magnetic_order": "none"}, "notes_on_the_results": {"notes": ["The plasma frequency is 6.19 eV in the ab plane and 3.85 along c, with a root mean square of 5.52. On their own k-mesh, these sums have 0.45 states per eV and atom at the Fermi level.", "The resistivity times λ is 8.40 × 10⁻¹⁶ Ω m² in the ab plane and 20.4 along c, with a harmonic mean of 10.4."]}, "run_times": {"this_property": ["r²SCAN single point with band energies, 3 runs (5 atoms, 648 k-points): from 13 s (bands at 107 k-points) to 21 s (bands at 320 k-points) on 4 vCPUs (Intel Xeon), summing to 55 s.", "BoltzTraP2, band interpolation and Boltzmann transport, 2 runs (5 atoms, 5 bands): 7 s (107 irreducible k-points) and 7 s (296 irreducible k-points) on 4 vCPUs (Intel Xeon).", "Together these used 4.6 vCPU-minutes."]}}